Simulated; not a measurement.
{"formula": "Cu2GeO4", "space_group": "I4_1/amd", "property": "shifts of the vibrations at Γ with pressure", "method": {"name": "harmonic modes at Γ, from force constants by displacements in r²SCAN, in cells with 2% less and more volume, with the shape and atoms relaxed, in the same magnetic order", "program": "The DFT code, with our own scripts for the modes and their slopes", "known_error": "We haven't tested a magnet's slopes against measurement, but in 14 insulators without moments, half of 62 measured slopes, all under 10 cm⁻¹ per GPa, were met within 0.4."}, "notes": ["A Grüneisen parameter is −d ln ν/d ln V, and a slope is that times the frequency over the bulk modulus, both at zero pressure and 0 K.", "In our tests, two codes' Grüneisen parameters differed by up to 0.15 for lines above 170 cm⁻¹, and mostly by up to 0.4 for those from 90 to 150, and none under 90 was compared. For a line near 90 cm⁻¹ that pressure softens fast, they were −5.9 and −4.4.", "Polar modes are taken at their transverse frequencies.", "The magnetic order lowers the symmetry, and so splits some lines. Their means are given.", "The remaining notes are on the crystal's structure and ground state.", "r²SCAN can choose the wrong magnetic order, or give one to a crystal that really has none."], "caution": "The crystal's structure or ground state is in some doubt; see the notes after the results.", "structure": {"origin_choice": 2, "cell": {"a": 5.557, "c": 9.805}, "sites": [["Cu", "8c", 0, 0, 0], ["Ge", "4b", 0, 0.25, 0.375], ["O", "16h", 0, 0.0094, 0.73]], "relaxed_in": "r²SCAN", "starting_structure": "a calculated one from the Materials Project"}, "values": {"highest_mode_slope_cm-1_per_GPa": 0.9, "highest_mode_gruneisen_parameter": 0.08, "least_gruneisen_parameter_of_modes_from_50_cm-1": -0.7, "modes": [{"frequency_cm-1": 113, "symmetry": "Eu", "allowed_in": "infrared", "gruneisen_parameter": 0.9, "slope_cm-1_per_GPa": 1.5, "kinetic_energy_and_motion": "Cu 93%"}, {"frequency_cm-1": 136, "symmetry": "Eu", "allowed_in": "infrared", "gruneisen_parameter": 0.0, "slope_cm-1_per_GPa": 0.0, "kinetic_energy_and_motion": "Cu 77%, O 19%"}, {"frequency_cm-1": 146, "symmetry": "B2u", "allowed_in": "neither Raman nor infrared", "gruneisen_parameter": 1.9, "slope_cm-1_per_GPa": 3.8, "kinetic_energy_and_motion": "Cu 98%"}, {"frequency_cm-1": 151, "symmetry": "B1g", "allowed_in": "Raman", "gruneisen_parameter": 1.2, "slope_cm-1_per_GPa": 2.6, "kinetic_energy_and_motion": "Ge 58%, O 42%"}, {"frequency_cm-1": 161, "symmetry": "A2u", "allowed_in": "infrared", "gruneisen_parameter": -0.7, "slope_cm-1_per_GPa": -1.5, "kinetic_energy_and_motion": "Cu 56%, Ge 28%, O 16%"}, {"frequency_cm-1": 195, "symmetry": "B1u", "allowed_in": "neither Raman nor infrared", "gruneisen_parameter": 0.04, "slope_cm-1_per_GPa": 0.1, "kinetic_energy_and_motion": "Cu 89%"}, {"frequency_cm-1": 210, "symmetry": "Eg", "allowed_in": "Raman", "gruneisen_parameter": 1.03, "slope_cm-1_per_GPa": 3.1, "kinetic_energy_and_motion": "O 70%, Ge 30%"}, {"frequency_cm-1": 217, "symmetry": "A1u", "allowed_in": "neither Raman nor infrared", "gruneisen_parameter": 0.43, "slope_cm-1_per_GPa": 1.3, "kinetic_energy_and_motion": "Cu 93%"}, {"frequency_cm-1": 222, "symmetry": "Eg", "allowed_in": "Raman", "gruneisen_parameter": 0.94, "slope_cm-1_per_GPa": 3.0, "kinetic_energy_and_motion": "Ge 50%, O 50%"}, {"frequency_cm-1": 238, "symmetry": "A1g", "allowed_in": "Raman", "gruneisen_parameter": 0.59, "slope_cm-1_per_GPa": 2.0, "kinetic_energy_and_motion": "O 100%"}, {"frequency_cm-1": 241, "symmetry": "Eu", "allowed_in": "infrared", "gruneisen_parameter": 1.41, "slope_cm-1_per_GPa": 4.8, "kinetic_energy_and_motion": "O 77%, Ge 19%"}, {"frequency_cm-1": 244, "symmetry": "A2u", "allowed_in": "infrared", "gruneisen_parameter": -0.62, "slope_cm-1_per_GPa": -2.1, "kinetic_energy_and_motion": "O 51%, Cu 42%"}, {"frequency_cm-1": 302, "symmetry": "B2u", "allowed_in": "neither Raman nor infrared", "gruneisen_parameter": -0.06, "slope_cm-1_per_GPa": -0.3, "kinetic_energy_and_motion": "Cu 82%, O 18%"}, {"frequency_cm-1": 347, "symmetry": "A2g", "allowed_in": "neither Raman nor infrared", "gruneisen_parameter": 0.03, "slope_cm-1_per_GPa": 0.1, "kinetic_energy_and_motion": "O 100%"}, {"frequency_cm-1": 363, "symmetry": "Eu", "allowed_in": "infrared", "gruneisen_parameter": 0.35, "slope_cm-1_per_GPa": 1.8, "kinetic_energy_and_motion": "Cu 52%, Ge 29%, O 19%"}, {"frequency_cm-1": 385, "symmetry": "B2u", "allowed_in": "neither Raman nor infrared", "gruneisen_parameter": 1.3, "slope_cm-1_per_GPa": 7.1, "kinetic_energy_and_motion": "O 83%, Cu 17%"}, {"frequency_cm-1": 391, "symmetry": "A2u", "allowed_in": "infrared", "gruneisen_parameter": 0.31, "slope_cm-1_per_GPa": 1.7, "kinetic_energy_and_motion": "Cu 52%, Ge 27%, O 21%"}, {"frequency_cm-1": 393, "symmetry": "B2g", "allowed_in": "Raman", "gruneisen_parameter": -0.35, "slope_cm-1_per_GPa": -1.9, "kinetic_energy_and_motion": "O 100%"}, {"frequency_cm-1": 399, "symmetry": "B1g", "allowed_in": "Raman", "gruneisen_parameter": 0.8, "slope_cm-1_per_GPa": 4.5, "kinetic_energy_and_motion": "O 70%, Ge 30%"}, {"frequency_cm-1": 498, "symmetry": "B1u", "allowed_in": "neither Raman nor infrared", "gruneisen_parameter": 0.06, "slope_cm-1_per_GPa": 0.5, "kinetic_energy_and_motion": "O 89%"}, {"frequency_cm-1": 505, "symmetry": "Eu", "allowed_in": "infrared", "gruneisen_parameter": -0.01, "slope_cm-1_per_GPa": 0.0, "kinetic_energy_and_motion": "O 73%, Cu 23%"}, {"frequency_cm-1": 537, "symmetry": "Eg", "allowed_in": "Raman", "gruneisen_parameter": 0.14, "slope_cm-1_per_GPa": 1.0, "kinetic_energy_and_motion": "O 95%"}, {"frequency_cm-1": 554, "symmetry": "A1u", "allowed_in": "neither Raman nor infrared", "gruneisen_parameter": 0.21, "slope_cm-1_per_GPa": 1.6, "kinetic_energy_and_motion": "O 93%"}, {"frequency_cm-1": 661, "symmetry": "Eg", "allowed_in": "Raman", "gruneisen_parameter": 0.13, "slope_cm-1_per_GPa": 1.2, "kinetic_energy_and_motion": "O 85%; stretches Ge–O"}, {"frequency_cm-1": 683, "symmetry": "Eu", "allowed_in": "infrared", "gruneisen_parameter": 0.17, "slope_cm-1_per_GPa": 1.7, "kinetic_energy_and_motion": "O 86%; stretches Ge–O"}, {"frequency_cm-1": 716, "symmetry": "A2u", "allowed_in": "infrared", "gruneisen_parameter": 0.06, "slope_cm-1_per_GPa": 0.6, "kinetic_energy_and_motion": "O 88%; stretches Ge–O"}, {"frequency_cm-1": 749, "symmetry": "B1g", "allowed_in": "Raman", "gruneisen_parameter": -0.1, "slope_cm-1_per_GPa": -1.1, "kinetic_energy_and_motion": "O 88%; stretches Ge–O"}, {"frequency_cm-1": 769, "symmetry": "B2u", "allowed_in": "neither Raman nor infrared", "gruneisen_parameter": 0.03, "slope_cm-1_per_GPa": 0.3, "kinetic_energy_and_motion": "O 97%; stretches Ge–O"}, {"frequency_cm-1": 780, "symmetry": "A1g", "allowed_in": "Raman", "gruneisen_parameter": 0.08, "slope_cm-1_per_GPa": 0.9, "kinetic_energy_and_motion": "O 100%; stretches Ge–O"}], "bulk_modulus_GPa": 70, "percent_change_of_axes_for_1_percent_of_volume": {"a": -0.02, "c": 1.04}}, "ground_state": {"method": "r²SCAN", "program": "dft", "energy_above_hull_meV_per_atom": 42, "magnetic_order": "antiferromagnetic"}, "notes_on_the_results": {"notes": ["A separate calculation of its harmonic spectrum, by frozen waves, found no imaginary mode at its own wavevectors.", "The remaining notes are on the crystal's structure and ground state.", "Without a U, the gap in r²SCAN of a compound with moments on an open d shell can be several times too narrow."]}, "run_times": {"this_property": ["r²SCAN relaxation in a fixed cell, 6 runs (28 atoms, 128 k-points, spin-polarised): from 30 s (1 step) to 84 s (5 steps) on 16 vCPUs (AMD EPYC), summing to 5.9 min.", "r²SCAN finite-difference Γ-point phonons with their ground state, 3 runs (28 atoms, 60 k-points, spin-polarised): 38 to 41 min each on 16 vCPUs (AMD EPYC), summing to 2.0 h.", "Together these used 33 vCPU-hours."]}}